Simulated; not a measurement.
{"material": "Pnma SrHfO₃(010) on P-6m2 WC(10-10)", "what": "A dielectric film's permittivity, and the inverse capacitance of its ideal interface, calculated in r²SCAN+rVV10", "check_against_measurements": "The interface capacitance from this method failed its check against measurements, so it is only an ideal, abrupt interface's and shouldn't be taken for a real device's. On six measured capacitors it did worse than guessing, being about 60 m²/F too low for two of amorphous Al₂O₃, for which sapphire stood in, and from 7 too low to 9 too high for the others. The permittivities were far better than guessing, but also missed the bars that were set beforehand: the static one through a few crystals with soft modes, and the electronic one narrowly.", "cell": {"method": "Both lattices are from r²SCAN+rVV10 in VASP, and the electrode is strained to fit the film. This is the pair's smallest fit, whose faces needn't be those that would grow. The learned potential PET-MAD, with D3's dispersion, relaxed 32 placings and chose the endings and how the two lie. r²SCAN+rVV10 in our DFT code then relaxed the stack to 0.01 eV/Å, within any symmetry that it nearly had, and with the electrode's last 3 Å held where that potential left it. The DFT runs have no spin. It wasn't searched for unstable modes, and nothing tests whether the two would react.", "film": {"bulk_lattice_lengths_A": [5.779, 8.146, 5.761], "atoms": 70, "thickness_between_outer_atoms_A": 26.8, "plane_at_the_interface_before_relaxing": "2 Hf and 2 O"}, "electrode": {"bulk_lattice_lengths_A": [2.905, 2.905, 2.833], "atoms": 32, "thickness_between_outer_atoms_A": 8.1, "plane_at_the_interface_before_relaxing": "4 C", "strain_in_the_plane": "+1.7% and −0.5%"}, "shortest_distance_across": "2.27 Å, from the electrode's C to the film's Hf"}, "definitions": "The permittivity is along the film's normal. For a film of thickness t, 1/C per area is t/(ε ε₀) plus this one interface's inverse capacitance, and a capacitor's other interface adds its own. t counts from where the film would begin if all its atoms had the density of its middle, and each Å by which that plane is moved into the film adds 11.29/ε m²/F. A negative value only means that the film acts thinner than t. The added oxide thickness is the same quantity in Å of SiO₂. The electrode's imperfect screening is included. A small part of that, the Fermi level's rise within its bands, was worked out from its levels outside the program. Here t counts from 0.99 Å above the electrode's highest atom. Our DFT code's own output counts t from the input's dielectric_boundary, midway between the two sides, and lacks that small part, so it prints another value.", "with_relaxed_ions": {"method": "r²SCAN+rVV10, on 5×5 k-points with 0.15 eV of Gaussian smearing. A charged sheet over the film draws in 3×10¹² electrons per cm², and the values come from a straight line through the potential's change in the film. The ions relax in its field, at 0 K, with the film free along its normal and in shear but clamped in its plane. Constant forces cancel those that the first relaxation left.", "program": "Our DFT code (PAW, 500 eV)", "known_error": "The permittivity was a median of 4% from measurements at room temperature, on 39 crystals, but four of the five measured above 30 came out 18 to 110% too high. The inverse capacitance failed its check, and in trials on about 40 stacks a thicker film, a tighter relaxation or an electrode's finer k-mesh moved it by up to 0.8 m²/F, but for one that then fell into another structure.", "errors_from_the_lines_bend_and_any_leak_alone": {"permittivity": 0.2, "inverse_capacitance_m2_per_F": 0.04}, "static_permittivity": 28.5, "inverse_interface_capacitance_m2_per_F": -0.6, "added_oxide_thickness_A": -0.2}, "with_frozen_ions": {"method": "r²SCAN+rVV10, on 5×5 k-points with 0.15 eV of Gaussian smearing. A charged sheet over the film draws in 3×10¹² electrons per cm², and the values come from a straight line through the potential's change in the film. The ions are frozen.", "program": "Our DFT code (PAW, 500 eV)", "known_error": "The permittivity was 5% too high on average, against 36 measured crystals. This inverse capacitance wasn't compared with measurements. A k-mesh twice as fine moved it by up to 0.3 m²/F on ten electrodes. VASP repeated it within 0.5 on five of the six stacks that had a value in both codes.", "errors_from_the_lines_bend_and_any_leak_alone": {"permittivity": 0.006, "inverse_capacitance_m2_per_F": 0.05}, "electronic_permittivity": 4.09, "inverse_interface_capacitance_m2_per_F": -0.8, "added_oxide_thickness_A": -0.3}, "bulk_crystal": {"method": "The dielectric response of the film's bulk crystal in r²SCAN+rVV10, along the film's normal, at 0 K and in a fixed cell", "program": "our DFT code", "known_error": "Against measurements, the electronic value was 5% too high on average (41 crystals). The static one was a median of 5% off (43), but up to 60% too high where a mode is soft, and over three times too high in rutile.", "pressure_at_this_lattice_GPa": -0.3, "static_permittivity": 29.0, "electronic_permittivity": 4.09}, "structure": {"about": "As relaxed above. The first 70 atoms are the film's.", "cell_in_the_plane_A": [[5.761, 0.0], [0.0, 5.779]], "symbols": "Sr Sr O O O O Hf Hf O O Sr Sr O O O O Hf Hf O O Sr Sr O O O O Hf Hf O O Sr Sr O O O O Hf Hf O O Sr Sr O O O O Hf Hf O O Sr Sr O O O O Hf Hf O O Sr Sr O O O O Hf Hf O O W C W C W C W C W C W C W C W C W C W C W C W C W C W C W C W C", "positions_A": "2.98 0.20 42.61; 5.63 3.09 42.61; 3.21 2.73 42.76; 5.40 5.62 42.76; 1.15 1.71 40.98; 1.69 4.60 40.98; 0.00 0.01 40.76; 2.85 2.90 40.76; 4.56 4.07 40.48; 4.04 1.18 40.48; 2.88 5.61 38.66; 5.72 2.72 38.66; 2.48 2.97 38.68; 0.36 0.08 38.68; 4.11 1.24 36.93; 4.50 4.13 36.93; 2.86 2.88 36.65; -0.02 -0.01 36.65; 1.62 4.52 36.36; 1.23 1.63 36.36; 2.83 0.14 34.61; 0.01 3.03 34.61; 3.26 2.79 34.61; 5.34 5.68 34.61; 1.23 1.63 32.87; 1.61 4.51 32.87; -0.02 -0.01 32.57; 2.86 2.88 32.57; 4.49 4.13 32.28; 4.11 1.24 32.28; 2.89 5.62 30.54; 5.71 2.73 30.54; 2.46 2.97 30.54; 0.39 0.08 30.54; 4.11 1.24 28.80; 4.49 4.13 28.80; 2.86 2.88 28.50; -0.02 -0.01 28.50; 1.61 4.51 28.20; 1.23 1.62 28.20; 2.83 0.14 26.47; 0.01 3.03 26.47; 3.27 2.79 26.47; 5.34 5.68 26.47; 1.24 1.62 24.74; 1.61 4.51 24.74; -0.02 -0.01 24.43; 2.86 2.88 24.43; 4.49 4.14 24.13; 4.12 1.25 24.13; 2.90 5.62 22.40; 5.71 2.73 22.40; 2.45 2.97 22.40; 0.40 0.08 22.40; 4.15 1.27 20.70; 4.46 4.16 20.70; 2.87 2.87 20.37; 5.74 -0.02 20.37; 1.57 4.47 20.05; 1.27 1.58 20.05; 2.81 0.09 18.31; 0.04 2.98 18.31; 3.34 2.83 18.34; 5.27 -0.06 18.34; 1.39 1.49 16.73; 1.46 4.38 16.73; 0.00 5.81 16.35; 2.85 2.92 16.35; 4.33 4.33 15.93; 4.28 1.44 15.93; 4.31 0.00 6.00; 5.74 1.45 6.72; 4.31 1.45 8.42; 5.74 0.00 9.26; 4.31 0.00 10.94; 5.74 1.44 11.75; 4.31 1.45 13.57; 0.06 5.78 14.08; 4.31 2.89 6.00; 5.74 4.34 6.72; 4.31 4.34 8.42; 5.74 2.89 9.26; 4.30 2.89 10.94; 5.74 4.34 11.75; 4.31 4.34 13.57; 0.01 2.89 14.00; 1.42 0.00 6.00; 2.86 1.45 6.72; 1.43 1.45 8.42; 2.87 0.00 9.26; 1.42 0.00 10.92; 2.88 1.45 11.75; 1.43 1.45 13.41; 2.84 5.78 14.00; 1.42 2.89 6.00; 2.86 4.34 6.72; 1.43 4.34 8.42; 2.87 2.89 9.26; 1.43 2.89 10.92; 2.88 4.33 11.75; 1.43 4.34 13.41; 2.79 2.89 14.08"}, "run_times": ["structure search with the learned potential PET-MAD and D3 (102 atoms): 157 s on 16 vCPUs (AMD EPYC).", "r²SCAN+rVV10 relaxation of the stack in our DFT code (102 atoms): 792 s on 16 vCPUs (AMD EPYC).", "r²SCAN+rVV10 gating of the stack with frozen ions in our DFT code (102 atoms): 795 s on 16 vCPUs (AMD EPYC).", "r²SCAN+rVV10 gating of the stack with relaxed ions in our DFT code (102 atoms): 1,845 s on 32 vCPUs (AMD EPYC).", "r²SCAN+rVV10 dielectric response of the bulk crystal in our DFT code (20 atoms): 150 s on 16 vCPUs (AMD EPYC)."]}